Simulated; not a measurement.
{"property": "formation energy and charge levels of a defect in a 2D semiconductor or insulator", "host": "monolayer GeSe (puckered)", "formula": "GeSe", "defect": "Ga on a site of Ge", "symbol": "Ga_Ge", "series": ["Atoms on a site of Ge, in monolayer GeSe, with what is put in changing", "Monolayers with Ga on the site of a cation, with the host changing"], "method": "Plane-wave PAW DFT in our DFT code, on a free-standing monolayer that repeats only in its plane, with no symmetry and no vibrations. r²SCAN+rVV10 made 87 rough relaxations in a cell of 48 sites at one k-point, from different sites, remade bonds, random moves and net spins, and from the lowest neutral shapes among 120 relaxations in the learned potential PET-MAD and in another. r²SCAN+rVV10 relaxed the lowest few at each charge in the main cell of 100 sites at Γ, and HSE06, which has no dispersion here, relaxed the lowest few of those, and each charge's shape at the next. r²SCAN+rVV10 also tried HSE06's lowest. rev-vdW-DF2 relaxed only r²SCAN+rVV10's lowest, or failing that HSE06's. Each of these three functionals has its own lattice, which is held. Forces were brought under 0.025 eV/Å. The charges from −2 to +2 were tried. The screened hybrid is a single point on HSE06's structure. It is r²SCAN with a share of exact exchange that follows the sheet's calculated screening, from 8% at short range to 100% at long range. Spin–orbit coupling is only in the values that name it, which are single points with any moment along the normal. Each listed charge's lowest state in the main cell was tested by our DFT code's search for lower electronic states. A charged cell is corrected to a lone defect by our own form of the dielectric-slab correction (after Komsa and others, Phys. Rev. X 4, 031044), with r²SCAN+rVV10's static polarisabilities and the far atoms' potentials.", "lab_check_and_known_error": "This kind missed its lab check for levels, sites and ionisation energies, and passed it for the type of doping. The levels were measured by tunnelling in Mo and W dichalcogenides on substrates, while these sheets are free, and are themselves uncertain by 0.1 to 0.35 eV. With spin–orbit shifts added, HSE06's one-electron levels missed 21 measured depths by 0.30 eV on average (14% of the gap, against a mark of 10%), mostly by being shallower, and ordered 87% of clearly different pairs rightly. Its charge transition levels missed 12 by 0.29 eV (15%), the screened hybrid's by 0.27 (14%), and both ordered only 55% rightly. HSE06 had the measured type of doping in 24 of 26 cases, and the site, shape or spin in 10 of 14, some of them measured on thicker crystals, and two hosts' ionisation energies missed by 3% on average. Before doubtful measurements were set aside those were 25 of 29, 10 of 15 and, for three hosts, 6%. No formation energy was checked against a measurement. In r²SCAN+rVV10, and mostly in Mo and W dichalcogenides, a cell about twice as large moved formation energies and levels by 0.02 eV on average (under 1% of the mean energy or gap), though a shallow carrier's can move by 0.2. In that functional VASP repeated 49 formation energies to 0.02 eV on average (0.7% of their mean size), and 99 levels to under 0.01 eV (0.3% of the gap). In 59 cases from across this kind, a search with three times the starts found an HSE06 state that was over 0.1 eV lower (4% of a typical gap) at 10 of 195 charges, by up to 0.85 eV, though at none in a Mo or W dichalcogenide.", "definitions": "A defect counts as named while its guests stay near their sites and no other atom leaves its own by most of a bond. Other defects of the same atoms, such as swaps, weren't searched in full. Charge transition levels are thermodynamic, between the lowest shapes and spins found at each charge, and include the weakly screened energy of charging a sheet in vacuum. Of the band gaps, only the screened hybrid's and G₀W₀'s have that energy too, so a level just beyond another method's edge (a negative depth) can be inside a free sheet's gap. The screened hybrid's depths can be a few tenths of an eV too large, as its gap is mostly wider than G₀W₀'s and lacks spin–orbit coupling. A substrate or a dielectric would narrow the gap, and make donors and acceptors shallower. A carrier spreads over the cell if its mean weight on the outer half of the atoms is over 60% of that on all. A charge that is only such a carrier isn't counted, and a method that doesn't hold a charge has no value for its levels. A defect that is positive at mid-gap acts as a donor, and one that is negative as an acceptor, while a neutral one may still be a deep trap. There two charges are given where a level lies within 0.1 eV, and a neutral defect's spread carrier counts as given up. The screening length is 2π times the in-plane polarisability. One-electron levels are Kohn–Sham eigenvalues above that method's valence band, aligned by the far atoms with no charge correction. They're among the ten bands on either side of the last filled one, less those that spread over the cell. Without spin or spin–orbit coupling each holds two electrons. HSE06's solid reservoirs have r²SCAN+rVV10's cells, which are scaled to its own minimum unless they hold layers, chains or molecules. In a limit that is rich in one of the host's elements, the monolayer sets the other's, and no further compound is considered. A method in which the monolayer is unstable against its elements has no such limits. Heights count from the bent sheet, and nearest atoms are in Å from the defect's middle, with z along the normal. Moments are Hirshfeld's. A small v is a vacancy.", "notes": ["Ga_Ge(+1) ended with another shape in rev-vdW-DF2 than it started with.", "At the charge +2, r²SCAN+rVV10 didn't hold a further hole at the defect.", "In r²SCAN+rVV10 the level to the charge -2 lies well inside the conduction band, and isn't listed."], "host_values": {"lattice_constants_Å": {"HSE06": [3.798, 4.605], "r²SCAN+rVV10": [3.765, 4.633], "rev-vdW-DF2": [3.96, 4.285]}, "bonds_in_HSE06_Å": {"Ge–Se": [2.52, 2.57]}, "band_gap_eV": {"HSE06": 1.91, "screened hybrid": 2.65, "r²SCAN+rVV10": 1.61, "rev-vdW-DF2": 1.19, "r²SCAN+rVV10 with spin–orbit coupling": 1.57, "G₀W₀ from r²SCAN, on HSE06's structure": 2.65}, "valence_band_from_the_vacuum_eV": {"HSE06": -5.12, "screened hybrid": -5.51, "r²SCAN+rVV10": -4.99, "rev-vdW-DF2": -4.71, "r²SCAN+rVV10 with spin–orbit coupling": -4.97}, "static_screening_length_in_r²SCAN+rVV10_Å": 46.0, "carriers_trapped_by_the_perfect_sheet": {"about": "In the same cells and methods, the sheet with no defect was searched for a pair of holes or of electrons that traps itself, from joined atoms and broken bonds, and in HSE06 for a single carrier, from a few distortions. A positive depth means that they are lower trapped than in the band, and a negative one that the state is metastable. No barrier to trapping was calculated, and none of this was checked against a measurement.", "states": [{"carriers": "an electron", "structure_in_HSE06": "No bond is made or broken. The largest moment is 0.23 μB, on Ge.", "transition": "(0/-1)", "below_the_conduction_band_eV": {"HSE06": -0.34, "screened hybrid": 0.04}}, {"carriers": "two electrons", "structure_in_HSE06": "Of the host's atoms, these have drawn together: Ge–Ge from 3.94 to 2.61 Å, Ge–Se from 3.45 to 2.61 Å and Ge–Se from 3.45 to 2.74 Å. Of the host's atoms, these have drawn apart: Ge–Se from 2.57 to 3.12 Å, Ge–Se from 2.57 to 3.16 Å and Ge–Se from 2.57 to 3.47 Å. The sheet bends by 0.3 Å across the cell.", "transition": "(0/-2)", "below_the_conduction_band_eV": {"HSE06": -0.17, "screened hybrid": 0.22, "r²SCAN+rVV10": -0.33}}]}, "formation_energy_eV_per_formula_unit": {"HSE06": -0.36, "r²SCAN+rVV10": -0.17, "rev-vdW-DF2": -0.29}}, "formation_energy_when_neutral_eV": {"from solid Ga (Cmce) and diamond-structure Ge": {"HSE06": 0.04, "r²SCAN+rVV10": 0.02, "rev-vdW-DF2": 0.1}, "on the two limits": "They are lower bounds, since a guest's own compounds with the host's elements may form first, which can raise them by several eV.", "Ge-rich, with Ga from solid Ga (Cmce)": {"HSE06": 0.04, "r²SCAN+rVV10": 0.02, "rev-vdW-DF2": 0.1}, "Se-rich, with Ga from solid Ga (Cmce)": {"HSE06": -0.32, "r²SCAN+rVV10": -0.15, "rev-vdW-DF2": -0.2}}, "charge_with_the_Fermi_level_at_mid_gap": {"HSE06": "0 or -1", "screened hybrid": "0 or -1", "r²SCAN+rVV10": "0 or -1", "rev-vdW-DF2": "-1"}, "charges_stable_within_the_gap": {"HSE06": [1, 0, -1], "screened hybrid": [1, 0, -1]}, "charge_transition_levels": [{"transition": "(+1/0)", "from_the_vacuum_eV": {"HSE06": -4.6, "screened hybrid": -4.74, "r²SCAN+rVV10": -4.75, "rev-vdW-DF2": -4.68, "r²SCAN+rVV10 with spin–orbit coupling": -4.75}, "above_the_valence_band_eV": {"HSE06": 0.52, "screened hybrid": 0.77, "r²SCAN+rVV10": 0.24, "rev-vdW-DF2": 0.03, "r²SCAN+rVV10 with spin–orbit coupling": 0.22}, "below_the_conduction_band_eV": {"HSE06": 1.39, "screened hybrid": 1.88, "r²SCAN+rVV10": 1.37, "rev-vdW-DF2": 1.16, "r²SCAN+rVV10 with spin–orbit coupling": 1.35}}, {"transition": "(0/-1)", "from_the_vacuum_eV": {"HSE06": -4.14, "screened hybrid": -4.13, "r²SCAN+rVV10": -4.11, "rev-vdW-DF2": -4.27, "r²SCAN+rVV10 with spin–orbit coupling": -4.11}, "above_the_valence_band_eV": {"HSE06": 0.97, "screened hybrid": 1.38, "r²SCAN+rVV10": 0.88, "rev-vdW-DF2": 0.44, "r²SCAN+rVV10 with spin–orbit coupling": 0.86}, "below_the_conduction_band_eV": {"HSE06": 0.94, "screened hybrid": 1.27, "r²SCAN+rVV10": 0.73, "rev-vdW-DF2": 0.75, "r²SCAN+rVV10 with spin–orbit coupling": 0.71}}], "agreement_of_the_methods": "HSE06, r²SCAN+rVV10 and rev-vdW-DF2 all put the formation energy from the elements within 0.15 eV of zero. HSE06, screened hybrid, r²SCAN+rVV10 and rev-vdW-DF2 agree on its charge at mid-gap, though a level lies close to there. From the vacuum, the 4 functionals' (+1/0) levels span 0.15 eV, or 8% of HSE06's gap. From the vacuum, the 4 functionals' (0/-1) levels span 0.16 eV, or 8% of HSE06's gap.", "states": [{"charge": 1, "method": "HSE06", "net_spin_μB": 0, "structure": "One Ga lies 0.76 Å inwards and 0.41 Å sideways from a site of Ge, with 3 Se at 2.34 and 2.36 (×2) Å. The sheet bends by 0.2 Å across the cell.", "Bader_charges_e": ["Ga +1.06"], "one_electron_levels_in_the_gap_eV": {"HSE06": ["1.61: empty, 39% on Se, 31% on Ga, 31% on Ge"], "r²SCAN+rVV10 with spin–orbit coupling": ["1.15 (×2): empty"]}, "charge_correction_eV": 0.58, "nearest_atoms": ["Ga 0.00 0.00 0.34", "Se 0.00 1.18 -1.67", "Se -1.93 -1.16 1.04", "Se 1.93 -1.17 1.04", "Ge 1.95 -1.95 -1.46", "Ge -1.96 -1.95 -1.46", "Se 1.86 3.22 0.97", "Se -1.86 3.22 0.97", "Ge -3.86 0.61 1.06", "Ge 3.86 0.61 1.06"]}, {"charge": 0, "method": "HSE06", "net_spin_μB": 1, "structure": "One Ga lies 0.26 Å inwards and 0.06 Å sideways from a site of Ge, with 3 Se at 2.49 and 2.52 (×2) Å.", "largest_moments_μB": ["Ga 0.45", "Se 0.11", "Se 0.10", "Se 0.10"], "Bader_charges_e": ["Ga +0.79"], "one_electron_levels_in_the_gap_eV": {"HSE06": ["0.27: up, filled, 54% on Se, 25% on Ga, 21% on Ge", "1.40: down, empty, 44% on Se, 36% on Ga, 19% on Ge"], "r²SCAN+rVV10 with spin–orbit coupling": ["0.24: filled", "1.08: empty"]}, "nearest_atoms": ["Ga 0.00 0.00 0.96", "Se 0.00 0.68 -1.43", "Se 1.92 -1.62 1.19", "Se -1.92 -1.61 1.19", "Se 1.88 2.86 1.07", "Se -1.88 2.86 1.07", "Ge -1.91 -2.22 -1.27", "Ge 1.91 -2.22 -1.27", "Ge 3.82 0.11 1.22", "Ge -3.82 0.11 1.22", "Ge 1.93 2.38 -1.41", "Ge -1.93 2.38 -1.41"]}, {"charge": -1, "method": "HSE06", "net_spin_μB": 0, "structure": "One Ga lies 0.32 Å outwards and 0.06 Å sideways from a site of Ge, with 3 Se at 2.78 and 2.81 (×2) Å.", "Bader_charges_e": ["Ga +0.53"], "one_electron_levels_in_the_gap_eV": {"HSE06": [], "r²SCAN+rVV10 with spin–orbit coupling": ["0.16 (×2): filled"]}, "charge_correction_eV": 0.59, "nearest_atoms": ["Ga 0.00 0.00 1.70", "Se 0.00 0.47 -1.04", "Se -1.99 -1.95 1.33", "Se 1.99 -1.96 1.33", "Se -1.91 2.83 1.23", "Se 1.91 2.83 1.23", "Ge 3.80 -0.21 1.40", "Ge -3.80 -0.21 1.40", "Ge -1.91 -2.33 -1.11", "Ge 1.91 -2.33 -1.12", "Ge -1.86 2.15 -1.22", "Ge 1.86 2.15 -1.22"], "next_states_found": [{"higher_by_eV": {"HSE06": 0.21}, "net_spin_μB": 0, "structure": "One Se lies 1.25 Å outwards and 0.78 Å sideways from a site of Se, with 1 Ga at 2.36 Å and 1 Ge at 2.42 Å. From it, that site's other neighbours are 1 Ge at 4.46 Å. One Ga lies 0.72 Å inwards and 1.20 Å sideways from a site of Se, with 3 Se at 2.36, 2.60 and 2.62 Å and 1 Ge at 2.56 Å. A site of Ge is empty, and around it Se–Se is 3.80 Å, against 3.79 Å in the perfect sheet. Those two sites are 2.58 Å apart. The sheet bends by 0.4 Å across the cell."}]}], "lowest_neutral_shapes_of_the_search": [{"method": "r²SCAN+rVV10, roughly, in the small cell", "above_the_lowest_eV": 0.0, "net_spin_μB": 1, "structure": "One Ga lies 0.26 Å inwards and 0.09 Å sideways from a site of Ge, with 3 Se at 2.50 Å."}, {"method": "r²SCAN+rVV10, roughly, in the small cell", "above_the_lowest_eV": 0.41, "net_spin_μB": 1, "structure": "One Ga lies 1.07 Å inwards and 1.13 Å sideways from a site of Ge, with 3 Se at 2.32, 2.43 and 2.48 Å and 1 Ge at 2.66 Å. Of the host's atoms, these have drawn apart: Ge–Se from 2.52 to 3.89 Å. The sheet bends by 0.2 Å across the cell."}, {"method": "r²SCAN+rVV10, roughly, in the small cell", "above_the_lowest_eV": 0.55, "net_spin_μB": 1, "structure": "One Ga lies 1.30 Å inwards and 0.81 Å sideways from a site of Ge, with 3 Se at 2.39 and 2.43 (×2) Å and 2 Ge at 2.79 Å."}, {"method": "r²SCAN+rVV10, roughly, in the small cell", "above_the_lowest_eV": 0.99, "net_spin_μB": 1, "structure": "One Se lies 1.16 Å outwards and 1.33 Å sideways from a site of Se, with 2 Ge at 2.31 and 2.49 Å. One Ge lies 0.88 Å inwards and 1.14 Å sideways from a site of Ge, with 3 Se at 2.31, 2.45 and 2.48 Å and 1 Ga at 2.45 Å. One Ga lies 0.95 Å inwards and 0.76 Å sideways from a site of Ge, with 2 Se at 2.43 and 2.47 Å and 2 Ge at 2.45 and 2.77 Å. The sheet bends by 0.2 Å across the cell."}], "run_times": ["r²SCAN+rVV10 single point in our DFT code (48 atoms): 20 s on 4 vCPUs (AMD EPYC).", "r²SCAN+rVV10 rough relaxations of the search, up to eight in turn, in our DFT code, 17 runs (48 atoms): 53 to 5,132 s each on 4 vCPUs (AMD EPYC, Intel Xeon).", "relaxations with a learned potential, and not DFT (48 atoms): 8 s on one shared H100.", "relaxations with the learned potential PET-MAD, and not DFT (48 atoms): 55 s on 16 vCPUs (Intel Xeon).", "r²SCAN+rVV10 single point in our DFT code, 5 runs (100 atoms): 39 to 275 s each on 16 vCPUs (AMD EPYC, Intel Xeon).", "r²SCAN+rVV10 relaxation in our DFT code, 8 runs (100 atoms): 93 to 318 s each on 16 vCPUs (AMD EPYC, Intel Xeon, Intel Xeon 6975P-C).", "HSE06 single point in our DFT code (100 atoms): 10 s on one H200.", "HSE06 relaxation in our DFT code, 4 runs (100 atoms): 244 to 368 s each on 16 vCPUs (AMD EPYC, Intel Xeon, Intel Xeon 6975P-C).", "HSE06 relaxation in our DFT code, 4 runs (100 atoms): 15 to 22 s each on one H100.", "HSE06 search for a lower electronic state in our DFT code, 3 runs (100 atoms): 30 to 55 s each on one H100.", "r²SCAN+rVV10 search for a lower electronic state in our DFT code, 3 runs (100 atoms): 155 to 371 s each on 16 vCPUs (AMD EPYC, Intel Xeon).", "screened hybrid single point in our DFT code (100 atoms): 30 s on one H200.", "screened hybrid single point with a search for a lower electronic state in our DFT code, 3 runs (100 atoms): 45 to 97 s each on one H100.", "rev-vdW-DF2 single point in our DFT code (100 atoms): 35 s on 16 vCPUs (AMD EPYC).", "rev-vdW-DF2 relaxation with a search for a lower electronic state in our DFT code, 3 runs (100 atoms): 88 to 522 s each on 16 vCPUs (AMD EPYC, Intel Xeon).", "r²SCAN+rVV10 spin–orbit single point in our DFT code (100 atoms): 13 s on one H200.", "r²SCAN+rVV10 spin–orbit single point with a search for a lower electronic state in our DFT code, 3 runs (100 atoms): 13 to 32 s each on one H100."]}